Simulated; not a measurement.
{"film": "amorphous InGaZnO₄ of low density (5.24 g/cm³)", "defect": "one added H", "series": "Added H atoms in amorphous InGaZnO₄ of low density (5.24 g/cm³), from site to site", "method": "Plane-wave PAW DFT in our DFT code, at the one k-point (¼, ¼, ¼) and at the film's own fixed lattice. r²SCAN found the structures, with the middle of a smooth cutoff at 330 eV in the searches and then at 540 eV. HSE06, DD-PBE0 and HISS are single points at those structures, at 510 eV. DD-PBE0 has 1/ε∞ = 0.307 of exact exchange, by the film's calculated ε∞, and HISS is a double range-separated hybrid. An even number of electrons was relaxed without spin, and then tested for a lower magnetic state in r²SCAN, but in the hybrids only at saddles with a narrow gap. \"HSE06, relaxed\" is no single point, but has each structure converged again in HSE06. At each charge DFT relaxed starting structures about the site, and for a full shell that stayed there a learned potential proposed more. The lowest form at the site was taken, which needn't be the lowest in the cell. Where hops were searched, it then settled, step by step, into any lower minimum that it reaches with its electrons kept, either over less than 0.2 eV or, if that minimum is no hop away, by a way no higher than its lowest hop. Values are for the settled form unless they say otherwise. H was searched throughout one sphere, of radius 3.5 Å about an O, so its forms lie at different places. At +1 it's a hydroxyl. At −1 it was searched as H⁻ on metal, and separately as a hydroxyl beside two electrons that metals trap within 4.2 Å of the H, and a level takes the lower of those in each method unless it says otherwise. That second search mostly began by drawing two metals together as the O between them made way. It had no learned potential, hops or settling, so how fast its form arises is unknown, and charge 0 wasn't started from it. A hop moves an O or H by over 1.5 Å to another site, or changes what an H is bonded to. It keeps any trapped electrons at every minimum and saddle on its way, and in r²SCAN has a barrier back of at least 0.15 eV. Its barrier is r²SCAN's highest saddle over the start, with no zero-point energy or correction for images. Where it has several, those within 0.1 eV of that one were tested too, and some lower ones, as where its prefactor is large. Its rate adds the waiting time over any of them that lengthens the wait by a quarter or more in some method. An untested one may still be the slowest. A rate is along that one way, and counts no time in any minimum but the start. A hop's end may fall further. A single hop may be undone, so these aren't the activation energies of diffusion. Climbing-image nudged elastic bands (NEBs) ran towards the likeliest neighbouring minima. A saddle was sought at each hump, and any that converged was relaxed down both sides, until saddles, or NEBs with no hump, joined the two ends, or a few rounds had run. The lowest hops found are given, with each sort of end in turn. Rates are from harmonic transition-state theory with quantum modes and no thermal expansion, times Skodje and Truhlar's tunnelling factor for a parabolic barrier. A prefactor is one saddle's rate divided by exp(−barrier/kT), so it includes the zero-point energy, which the barrier leaves out. Every method's rate has r²SCAN's prefactor, in which any other mode within 15 cm⁻¹ of zero counts as 15. The modes are the whole cell's, at the lower cutoff. Structures and charges are r²SCAN's. In, Ga and Zn count as bonded to O within 2.65, 2.35 and 2.5 Å, and to H within 2.45, 2.2 and 2.25. A bond to O is broken or made if it passes that by 0.15 Å on both sides. Coordinates are in Å from the O, the vacant site, the H or the middle of two H.", "film's_making": "The film is modelled by 8 cubic, periodic and stoichiometric cells of 168 atoms, with no surface and no hydrogen of their own. A learned potential cooled each from a melt, at 10 K/ps from 1,900 to 700 K, in a swollen box that it then released, which left it less dense, with wider voids. r²SCAN relaxed the cells to zero pressure, though a cube keeps a shear stress of about 1 GPa, and aged them: it put a vacancy (neutral, and +2) or a proton at each O, or a hydride beside each metal atom, relaxed, undid that and relaxed again, and kept any form that was over 0.04 eV lower with no O–O or metal–metal bond. A wider search can still find lower ones. A sputtered or ALD film isn't made so, and its structure may differ.", "known_errors": "At 34 sites r²SCAN's search was repeated with twice the effort and another seed. Of their 50 lowest barriers, 37 stayed within 0.05 eV. The rest moved by a median of 24%, and three several-fold, mostly as the defect began in another form. At the full cutoff and with opposite finite differences, 12 hops' r²SCAN prefactors moved by 0.08 of a decade (root mean square; 20%), but the harmonic approximation itself wasn't tested. Converged again in cells eight times as large, in r²SCAN at the lower cutoff, 61 barriers moved by 0.10 eV (root mean square; 12% of their mean), and most where the defect rearranges the film widely. Nine more had saddles whose filled level lay over r²SCAN's conduction edge or within 0.3 eV of it, and at least four of those ionised. Even with their electrons kept at the defect, the nine fell by 25% on average (17% in HSE06 at those structures), and two by over 75%. At the same structures, 31 r²SCAN barriers differed in VASP by 0.05 eV (root mean square; 6%). Against the RPA at the same structures, 36 barriers of defects with H were on average 12% lower in r²SCAN, and 7 to 8% in HSE06 and DD-PBE0, while HISS's scattered by 12%. For 24 of bare vacancies, the root mean square difference was 5% in HSE06 and DD-PBE0, 10% in r²SCAN and 14% in HISS. ", "lab_check": "We found no measurement of single hops in a film, or of H⁻'s, so only H⁺'s long-range diffusion was tested. For H⁺ in crystalline In₂O₃, HSE06's diffusivity at 450 °C was 6 times the measured one, within our bar of 30 times, but its activation energy was 44% (0.21 eV) too high, which misses our bar of 25%. In amorphous InGaZnO₄, HSE06's diffusivity (a geometric mean of eight cells) was off from four measured ones by a factor of 12 (from the logarithms' root mean square), within the bar of 30, being about 12 times too low at 100 °C and 19 times too high at 400. Its activation energy was 54% (0.44 eV) over the slope through those four, which misses the bar of 25%, and the other methods' were 46 to 68% over. The search was widened after the first comparison, in which HSE06 had a factor of 14 and 61%. The four are from one study, by way of a later paper's figure, of films rich in H whose ratio we took to be 1:1:1, and don't lie on one line: deuterium's slope up to 200 °C is 0.89 eV, and H's from 300 °C is 1.29. In crystalline ZnO, where we set no bar as measured slopes disagree, HSE06's diffusivity at 300 °C was about 85 times two measured ones, which traps may lower. Models of films' anneals and transistors' drift that were built on like calculations have missed their tests against measurements.", "cell": {"atoms": "In24 Ga24 Zn24 O96", "side_Å": 13.5, "film's_density_g/cm³": 5.24}, "site": "cell 4, site 95, an O that was chosen at random, apart from its cell's others", "charges": [{"charge": "+1", "start": {"hydrogen_is": "a hydroxyl", "hydrogen": [{"nearest_O_Å": 0.973, "next_O_Å": 2.39, "between_those_O_Å": 3.31, "nearest_O's_metals": "In at 2.11 Å (5 O), Zn at 2.17 Å (4 O), Zn at 2.19 Å (4 O)", "Bader_charge_e": 0.6}]}, "search": "16 relaxations at neighbouring places, 30 NEBs and 39 saddles", "hops": [{"hop": "the proton moves to another O", "saddles_on_the_way": 3, "H_moves_Å": [5.87], "film's_change": {"furthest_move": "Zn by 1.30 Å", "move_over_0.5_Å": "1 Zn and 1 O", "bonds_broken": "1 In–O and 2 Zn–O", "bonds_made": "2 Zn–O"}, "saddle": {"its_unstable_mode_moves_most": "H", "hydrogen": [{"nearest_O_Å": 1.197, "next_O_Å": 1.26, "between_those_O_Å": 2.46, "nearest_O's_metals": "Ga at 1.85 Å (4 O), Ga at 1.87 Å (4 O)", "Bader_charge_e": 0.6}], "atoms_within_3.5_Å_of_the_moving_H_xyz": "H 0.00 0.00 0.00; O -0.39 -0.31 -1.09; O 0.46 0.35 1.12; Ga 0.90 -1.56 -1.51; In -1.03 1.74 1.26; Zn 2.36 0.27 0.30; O 1.80 -1.63 0.17; Zn 0.62 -1.55 1.86; Ga -0.61 1.26 -2.09; O -1.04 2.41 -0.67; O 2.36 1.57 -1.14; O -2.81 0.63 1.55; O -1.22 -1.87 2.43; O 2.00 -0.74 -2.69", "imaginary_wavenumber_cm⁻¹": 712}, "end": {"hydrogen_is": "a hydroxyl", "hydrogen": [{"nearest_O_Å": 1.016, "next_O_Å": 1.64, "between_those_O_Å": 2.65, "nearest_O's_metals": "Ga at 1.87 Å (4 O), Ga at 1.93 Å (4 O)", "Bader_charge_e": 0.64}]}, "end_over_the_start_eV": {"r²SCAN": -0.26, "HSE06": -0.26, "DD-PBE0": -0.24, "HISS": -0.24, "HSE06, relaxed": -0.26}, "barrier_eV": {"r²SCAN": 0.73, "HSE06": 0.71, "DD-PBE0": 0.74, "HISS": 0.78, "HSE06, relaxed": 0.71}, "barrier's_range_across_methods": {"eV": 0.08, "percent_of_their_mean": 11}, "repeats": [{"method": "r²SCAN in VASP 6.6.1, with its usual PAW potentials (In_d, Ga_d, Zn, O and H), at 600 eV and at the same k-point and structures. Where a filled level lies within 0.5 eV of the conduction edge, the lower of a singlet and a triplet is taken. A charged cell's PBEsol start warns of BRMIX, as it begins from neutral atoms.", "barrier_eV": 0.72}], "zero-point_change_eV": -0.11, "other_saddles_that_slow_it": [{"over_r²SCAN's_highest_eV": {"r²SCAN": 0.0, "HSE06": -0.02, "DD-PBE0": -0.05, "HISS": -0.07}, "imaginary_wavenumber_cm⁻¹": 131, "zero-point_change_eV": -0.01, "prefactor_THz": {"100 °C": 22.0, "250 °C": 23.0, "400 °C": 24.0}}], "rates": {"100 °C": {"prefactor_THz": 260.0, "log10_of_the_rate_per_second": {"r²SCAN": 3.5, "HSE06": 4.0, "DD-PBE0": 3.9, "HISS": 3.4, "HSE06, relaxed": 4.0}, "range_in_decades": 0.6, "H's_rate_over_D's": 1.2}, "250 °C": {"prefactor_THz": 99.0, "log10_of_the_rate_per_second": {"r²SCAN": 6.3, "HSE06": 6.6, "DD-PBE0": 6.5, "HISS": 6.1, "HSE06, relaxed": 6.6}, "range_in_decades": 0.5, "H's_rate_over_D's": 1.3}, "400 °C": {"prefactor_THz": 59.0, "log10_of_the_rate_per_second": {"r²SCAN": 7.8, "HSE06": 8.0, "DD-PBE0": 7.9, "HISS": 7.6, "HSE06, relaxed": 8.1}, "range_in_decades": 0.4, "H's_rate_over_D's": 1.4}}, "notes": ["Its rates, and H's over D's (in r²SCAN), count the other saddle given too, while the barrier and the prefactor beside them are those of r²SCAN's highest alone. A height over it is from single points at both saddles, as the search left them, with spin tested only at a narrow gap. Relaxed HSE06 takes HSE06's."]}, {"hop": "the proton moves to another O", "saddles_on_the_way": 2, "at_the_highest": "a rearrangement on the way", "H_moves_Å": [1.97], "film's_change": {"furthest_move": "Zn by 1.39 Å", "move_over_0.5_Å": "1 Zn", "bonds_broken": "1 Zn–O", "bonds_made": "2 Zn–O"}, "saddle": {"its_unstable_mode_moves_most": "Zn", "hydrogen": [{"nearest_O_Å": 0.994, "next_O_Å": 1.86, "between_those_O_Å": 2.78, "nearest_O's_metals": "Ga at 1.96 Å (4 O), Ga at 2.04 Å (4 O), Zn at 2.11 Å (3 O)", "Bader_charge_e": 0.62}], "atoms_within_3.5_Å_of_the_moving_H_xyz": "H 0.00 0.00 0.00; O 0.26 -0.04 0.96; O -1.15 0.46 -1.38; Zn -1.51 1.05 1.30; Ga 2.09 0.66 1.04; O -0.20 -2.50 -0.17; Ga 0.26 -1.99 1.52; Zn -1.42 -1.57 -1.43; Zn 0.29 0.30 -2.86; O 1.99 2.32 0.23; O 2.07 0.72 -2.29; O -1.00 2.82 1.07; O -2.93 -0.13 1.37; O 3.21 -0.45 0.20; O -0.29 -1.59 -3.06", "imaginary_wavenumber_cm⁻¹": 60}, "end": {"hydrogen_is": "a hydroxyl", "hydrogen": [{"nearest_O_Å": 0.977, "next_O_Å": 2.23, "between_those_O_Å": 2.67, "nearest_O's_metals": "Ga at 1.96 Å (4 O), Ga at 2.05 Å (4 O), Zn at 2.16 Å (4 O)", "Bader_charge_e": 0.6}]}, "end_over_the_start_eV": {"r²SCAN": 0.61, "HSE06": 0.66, "DD-PBE0": 0.69, "HISS": 0.74, "HSE06, relaxed": 0.66}, "barrier_eV": {"r²SCAN": 0.8, "HSE06": 0.85, "DD-PBE0": 0.91, "HISS": 0.98, "HSE06, relaxed": 0.86}, "barrier's_range_across_methods": {"eV": 0.18, "percent_of_their_mean": 20}, "zero-point_change_eV": -0.02, "rates": {"100 °C": {"prefactor_THz": 5.3, "log10_of_the_rate_per_second": {"r²SCAN": 1.9, "HSE06": 1.2, "DD-PBE0": 0.5, "HISS": -0.5, "HSE06, relaxed": 1.2}, "range_in_decades": 2.4, "H's_rate_over_D's": 1.0}, "250 °C": {"prefactor_THz": 4.6, "log10_of_the_rate_per_second": {"r²SCAN": 5.0, "HSE06": 4.4, "DD-PBE0": 3.9, "HISS": 3.3, "HSE06, relaxed": 4.4}, "range_in_decades": 1.7, "H's_rate_over_D's": 1.1}, "400 °C": {"prefactor_THz": 4.3, "log10_of_the_rate_per_second": {"r²SCAN": 6.7, "HSE06": 6.2, "DD-PBE0": 5.8, "HISS": 5.3, "HSE06, relaxed": 6.2}, "range_in_decades": 1.3, "H's_rate_over_D's": 1.1}}}, {"hop": "the proton moves to another O", "saddles_on_the_way": 1, "at_the_highest": "a rearrangement on the way", "H_moves_Å": [3.13], "film's_change": {"furthest_move": "Zn by 1.47 Å", "move_over_0.5_Å": "2 Zn and 1 In", "bonds_broken": "1 In–O and 2 Zn–O", "bonds_made": "1 In–O and 2 Zn–O"}, "saddle": {"its_unstable_mode_moves_most": "O", "hydrogen": [{"nearest_O_Å": 0.998, "next_O_Å": 1.72, "between_those_O_Å": 2.7, "nearest_O's_metals": "Ga at 1.90 Å (4 O), Ga at 1.93 Å (4 O)", "Bader_charge_e": 0.63}], "moving_O's_metals": "Zn at 1.97 Å (4 O), In at 2.06 Å (5 O), In at 2.44 Å (6 O)", "atoms_within_3.5_Å_of_the_moving_O_xyz": "O 0.00 0.00 0.00; H -0.78 1.53 0.14; Zn 0.76 0.10 1.82; In -0.90 -0.34 -1.82; In -2.07 -0.96 0.87; Zn 0.83 -2.34 -0.37; O -1.02 -2.30 -0.78; O -1.26 2.35 0.46; O -0.68 -1.16 2.44; O -2.82 -0.14 -0.91; O 1.12 2.02 2.14; O 2.39 -0.89 2.17; O -0.87 1.36 -3.05", "imaginary_wavenumber_cm⁻¹": 108}, "end": {"hydrogen_is": "a hydroxyl", "hydrogen": [{"nearest_O_Å": 0.972, "next_O_Å": 2.36, "between_those_O_Å": 3.18, "nearest_O's_metals": "Ga at 1.94 Å (4 O), Ga at 1.96 Å (4 O)", "Bader_charge_e": 0.61}]}, "end_over_the_start_eV": {"r²SCAN": 0.05, "HSE06": 0.03, "DD-PBE0": 0.03, "HISS": 0.01, "HSE06, relaxed": 0.03}, "barrier_eV": {"r²SCAN": 0.82, "HSE06": 0.78, "DD-PBE0": 0.77, "HISS": 0.76, "HSE06, relaxed": 0.79}, "barrier's_range_across_methods": {"eV": 0.06, "percent_of_their_mean": 8}, "zero-point_change_eV": 0.03, "rates": {"100 °C": {"prefactor_THz": 0.79, "log10_of_the_rate_per_second": {"r²SCAN": 0.8, "HSE06": 1.3, "DD-PBE0": 1.5, "HISS": 1.6, "HSE06, relaxed": 1.3}, "range_in_decades": 0.8, "H's_rate_over_D's": 1.1}, "250 °C": {"prefactor_THz": 0.86, "log10_of_the_rate_per_second": {"r²SCAN": 4.0, "HSE06": 4.4, "DD-PBE0": 4.5, "HISS": 4.6, "HSE06, relaxed": 4.4}, "range_in_decades": 0.6, "H's_rate_over_D's": 1.1}, "400 °C": {"prefactor_THz": 0.87, "log10_of_the_rate_per_second": {"r²SCAN": 5.8, "HSE06": 6.1, "DD-PBE0": 6.2, "HISS": 6.2, "HSE06, relaxed": 6.0}, "range_in_decades": 0.5, "H's_rate_over_D's": 1.1}}}]}, {"charge": "−1", "start": {"hydrogen_is": "H on metal", "hydrogen": [{"nearest_O_Å": 2.693, "its_metals": "In at 1.77 Å (4 O)", "Bader_charge_e": -0.38}]}, "search": "22 relaxations at neighbouring places, 15 NEBs and 17 saddles", "ionising": "It can give electrons to the conduction band, as it becomes a hydroxyl. In r²SCAN the lowest such way found has its top 0.55 eV over the start. That is only an upper bound, and has no rate, since the band lies well over its true edge at this k-point. That way is lower than any hop that was found at this charge, so in r²SCAN it would probably ionise first.", "hops": [{"hop": "H moves among the metals", "saddles_on_the_way": 1, "H_moves_Å": [3.03], "film's_change": {"furthest_move": "O by 0.61 Å", "move_over_0.5_Å": "2 O"}, "saddle": {"its_unstable_mode_moves_most": "H", "hydrogen": [{"nearest_O_Å": 2.643, "its_metals": "In at 1.82 Å (5 O)", "Bader_charge_e": -0.42}], "atoms_within_3.5_Å_of_the_moving_H_xyz": "H 0.00 0.00 0.00; In -0.51 -0.52 -1.67; O 1.18 -1.89 -1.42; O -2.56 0.25 -1.16; O -0.56 1.53 -2.33; Ga -1.96 2.12 -1.21; Zn -1.88 1.26 2.19; O -1.88 2.45 0.63; O -2.46 -0.61 1.93; O -0.11 1.69 2.73; O -0.07 -3.01 1.21; In 2.94 1.59 0.18; O 1.52 2.97 -0.17; Ga 0.45 -3.29 -0.53; Zn -1.91 -2.46 1.46; Zn 2.31 -0.66 -2.47; Ga -3.42 -0.44 0.29", "imaginary_wavenumber_cm⁻¹": 95}, "end": {"hydrogen_is": "H on metal", "hydrogen": [{"nearest_O_Å": 2.457, "its_metals": "In at 1.84 Å (5 O), Zn at 1.86 Å (4 O)", "Bader_charge_e": -0.44}]}, "end_over_the_start_eV": {"r²SCAN": 0.62, "HSE06": 0.68, "DD-PBE0": 0.71, "HISS": 0.79, "HSE06, relaxed": 0.67}, "barrier_eV": {"r²SCAN": 0.79, "HSE06": 0.88, "DD-PBE0": 0.91, "HISS": 0.97, "HSE06, relaxed": 0.88}, "barrier's_range_across_methods": {"eV": 0.18, "percent_of_their_mean": 21}, "repeats": [{"method": "r²SCAN in VASP 6.6.1, with its usual PAW potentials (In_d, Ga_d, Zn, O and H), at 600 eV and at the same k-point and structures. Where a filled level lies within 0.5 eV of the conduction edge, the lower of a singlet and a triplet is taken. A charged cell's PBEsol start warns of BRMIX, as it begins from neutral atoms.", "barrier_eV": 0.76}], "zero-point_change_eV": -0.04, "rates": {"100 °C": {"prefactor_THz": 10.0, "log10_of_the_rate_per_second": {"r²SCAN": 2.4, "HSE06": 1.2, "DD-PBE0": 0.8, "HISS": -0.1, "HSE06, relaxed": 1.2}, "range_in_decades": 2.4, "H's_rate_over_D's": 1.2}, "250 °C": {"prefactor_THz": 8.5, "log10_of_the_rate_per_second": {"r²SCAN": 5.4, "HSE06": 4.5, "DD-PBE0": 4.2, "HISS": 3.6, "HSE06, relaxed": 4.5}, "range_in_decades": 1.7, "H's_rate_over_D's": 1.1}, "400 °C": {"prefactor_THz": 7.8, "log10_of_the_rate_per_second": {"r²SCAN": 7.0, "HSE06": 6.3, "DD-PBE0": 6.1, "HISS": 5.7, "HSE06, relaxed": 6.3}, "range_in_decades": 1.4, "H's_rate_over_D's": 1.1}}}, {"hop": "from H on metal to a hydroxyl", "saddles_on_the_way": 2, "H_moves_Å": [4.25], "film's_change": {"furthest_move": "O by 1.83 Å", "move_over_0.5_Å": "3 O, 1 Zn and 1 In", "bonds_broken": "1 In–O and 1 Zn–O", "bonds_made": "1 In–O and 2 Zn–O"}, "saddle": {"its_unstable_mode_moves_most": "H", "hydrogen": [{"nearest_O_Å": 1.477, "its_metals": "In at 1.82 Å (3 O), In at 2.24 Å (5 O)", "Bader_charge_e": -0.06}], "atoms_within_3.5_Å_of_the_moving_H_xyz": "H 0.00 0.00 0.00; O 0.73 -0.12 1.28; In -0.26 0.98 -1.51; In -1.22 0.28 1.85; Zn 2.35 0.29 0.24; Zn 0.70 -2.08 1.00; O 1.91 1.37 -1.32; O -1.16 -2.01 1.84; O 2.50 -1.69 -0.03; O -0.90 2.44 1.79; O -3.07 1.10 1.18", "imaginary_wavenumber_cm⁻¹": 890}, "end": {"hydrogen_is": "a hydroxyl", "hydrogen": [{"nearest_O_Å": 0.969, "next_O_Å": 2.29, "between_those_O_Å": 2.8, "nearest_O's_metals": "Zn at 2.17 Å (5 O), In at 2.29 Å (5 O), In at 2.57 Å (5 O)", "Bader_charge_e": 0.56}], "trapped_electrons": {"of_the_highest_filled_level": "In with 3 O has 25% (and gains 0.76 e), In with 5 O has 11% (and gains 0.30 e)", "closest_of_those_metals": "In–In at 2.97 Å, against 3.49 in the perfect film"}}, "end_over_the_start_eV": {"r²SCAN": -0.57, "HSE06": -0.45, "DD-PBE0": -0.33, "HISS": -0.16, "HSE06, relaxed": -0.45}, "barrier_eV": {"r²SCAN": 0.84, "HSE06": 0.87, "DD-PBE0": 0.92, "HISS": 0.99, "HSE06, relaxed": 0.86}, "barrier's_range_across_methods": {"eV": 0.16, "percent_of_their_mean": 18}, "zero-point_change_eV": -0.02, "rates": {"100 °C": {"prefactor_THz": 25.0, "log10_of_the_rate_per_second": {"r²SCAN": 2.1, "HSE06": 1.7, "DD-PBE0": 1.0, "HISS": 0.0, "HSE06, relaxed": 1.7}, "range_in_decades": 2.1, "H's_rate_over_D's": 2.0}, "250 °C": {"prefactor_THz": 17.0, "log10_of_the_rate_per_second": {"r²SCAN": 5.2, "HSE06": 4.9, "DD-PBE0": 4.4, "HISS": 3.6, "HSE06, relaxed": 4.9}, "range_in_decades": 1.5, "H's_rate_over_D's": 1.7}, "400 °C": {"prefactor_THz": 14.0, "log10_of_the_rate_per_second": {"r²SCAN": 6.9, "HSE06": 6.7, "DD-PBE0": 6.3, "HISS": 5.7, "HSE06, relaxed": 6.7}, "range_in_decades": 1.2, "H's_rate_over_D's": 1.5}}}]}], "note_on_the_runs": "A run of rough relaxations has up to four, with the time of all and the steps of the longest.", "run_times": ["rough r²SCAN relaxations of a search, in our DFT code, 10 runs (169 atoms): 163 to 557 s each on 8 vCPUs (AMD EPYC).", "rough r²SCAN bands, with their saddles and descents, in our DFT code, 45 runs (169 atoms): 187 to 2,864 s each on 8 vCPUs (AMD EPYC, Intel Xeon).", "r²SCAN saddle search and single point, in our DFT code, 6 runs (169 atoms): 283 to 458 s each on 8 vCPUs (AMD EPYC).", "single points in HSE06, DD-PBE0, HISS, with the search for lower states, in our DFT code (169 atoms): 48 s on one H100.", "HSE06 saddle search and single point, in our DFT code, 5 runs (169 atoms): 30 to 36 s each on one H200.", "r²SCAN relaxation and single point, in our DFT code, 5 runs (169 atoms): 251 to 377 s each on 8 vCPUs (AMD EPYC, Intel Xeon).", "single points in HSE06, DD-PBE0, HISS, with the search for lower states, in our DFT code, 9 runs (169 atoms): 38 to 65 s each on one H200.", "HSE06 relaxation and single point, in our DFT code, 5 runs (169 atoms): 24 to 32 s each on one H200.", "the whole cell's rough r²SCAN force constants, by finite differences, in our DFT code, 7 runs (169 atoms): 160 to 217 s each on one H200.", "the whole cell's rough r²SCAN force constants, by finite differences, in our DFT code (169 atoms): 213 s on one H100.", "single points in r²SCAN, HSE06, DD-PBE0, HISS, with the search for lower states, in our DFT code, 2 runs (169 atoms): 43 to 47 s each on one H100."]}